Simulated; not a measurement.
{"formula": "C26H32N2O13", "space_group": "C2", "property": "Bader charges", "method": {"name": "r²SCAN+rVV10, with Bader's analysis of the density", "program": "our DFT code", "known_error": "In our tests on over 100 crystals, our DFT code's and VASP's mean charges of an element differed by 0.01 e in the median, and by about 0.3 e at most, in perchlorates, where our DFT code's match a calculation with all the electrons."}, "notes": ["Sites are numbered by element in the order of the structure's list, and are given only where an element's atoms differ by 0.05 e or more.", "A Bader charge is not an oxidation state: in a salt it's usually smaller, and in an alloy it also counts how the atoms share the space.", "Our own script averages the atoms' charges, and gives any maximum of the density on a bond between two like atoms of a non-metal or metalloid to those atoms.", "The remaining notes are on the crystal's structure and ground state.", "In a crystal of molecules, the gap in r²SCAN+rVV10 was typically 35 to 45% narrower than by G₀W₀ in our tests."], "structure": {"cell": {"a": 22.792, "b": 5.103, "c": 12.987, "beta": 117.67}, "sites": [["C", "4c", 0.0044, -0.0089, 0.7257], ["C", "4c", 0.0492, 0.8128, 0.275], ["C", "4c", 0.0715, 0.0885, 0.6387], ["C", "4c", 0.1077, 0.8065, 0.3961], ["C", "4c", 0.1118, 0.7904, 0.1679], ["C", "4c", 0.1121, 0.6084, 0.4731], ["C", "4c", 0.1271, 0.7499, 0.9917], ["C", "4c", 0.1328, 0.9281, 0.0873], ["C", "4c", 0.1564, 1, 0.4335], ["C", "4c", 0.1633, 0.6051, 0.5858], ["C", "4c", 0.1737, 0.6082, 0.8743], ["C", "4c", 0.2083, 0.9979, 0.5461], ["C", "4c", 0.2114, 0.802, 0.6235], ["H", "4c", 0.0256, 0.4222, 0.9763], ["H", "4c", 0.0283, 0.6151, 0.252], ["H", "4c", 0.0433, 0.0756, 0.1414], ["H", "4c", 0.0518, 0.2876, 0.6224], ["H", "4c", 0.0751, 0.4542, 0.4439], ["H", "4c", 0.078, 0.0135, 0.5664], ["H", "4c", 0.1022, 0.1009, 0.0475], ["H", "4c", 0.1184, 0.0859, 0.7187], ["H", "4c", 0.1252, 0.6239, 0.7984], ["H", "4c", 0.1542, 0.155, 0.3744], ["H", "4c", 0.1676, 0.4488, 0.6454], ["H", "4c", 0.1837, 0.9945, 0.1391], ["H", "4c", 0.1818, 0.4059, 0.9048], ["H", "4c", 0.2051, 0.4231, 0.2486], ["H", "4c", 0.2128, 0.6751, 0.8551], ["H", "4c", 0.2463, 0.1483, 0.5743], ["O", "2a", 0, 0.3063, 0], ["O", "4c", 0.025, 0.1845, 0.7857], ["O", "4c", 0.0249, 0.9134, 0.6495], ["O", "4c", 0.0816, 0.599, 0.9402], ["O", "4c", 0.1374, 0.5808, 0.2161], ["O", "4c", 0.177, 0.7776, 0.9661], ["O", "4c", 0.241, 0.2941, 0.2649], ["N", "4c", 0.0662, 0.9113, 0.1877]], "relaxed_in": "r²SCAN+rVV10", "starting_structure": "a measured one from the Crystallography Open Database"}, "values": {"mean_charges_e": {"C": 0.5, "H": 0.17, "O": -1.21, "N": -1.31}, "charges_of_unlike_sites_e": {"C1": 1.66, "C2": 0.39, "C3": 0.41, "C4": -0.02, "C5": 1.56, "C6": -0.03, "C7": 1.65, "C8": -0.03, "C9": -0.05, "C10": -0.02, "C11": 0.4, "C12": -0.03, "C13": 0.55, "H1": 0.63, "H2": 0.12, "H3": 0.51, "H4": 0.05, "H5": 0.04, "H6": 0.08, "H7": 0.11, "H8": 0.05, "H9": 0.06, "H10": 0.07, "H11": 0.04, "H12": 0.12, "H13": 0.06, "H14": 0.66, "H15": 0.09, "H16": 0.08, "O1": -1.26, "O2": -1.22, "O3": -1.15, "O4": -1.24, "O5": -1.26, "O6": -1.15, "O7": -1.25}, "mean_basin_volumes_Å3": {"C": 8.5, "H": 5.6, "O": 16.7, "N": 13.5}}, "ground_state": {"method": "r²SCAN+rVV10", "program": "our DFT code", "energy_above_hull_meV_per_atom": 192, "magnetic_order": "none"}, "notes_on_the_results": {"notes": ["The basins leave out 3% of the cell, where the density is under 0.001 electrons per bohr³."]}, "run_times": {"this_property": ["Our DFT code, r²SCAN+rVV10 single point with Bader charges (73 atoms, 81 k-points): 2.0 min on 16 vCPUs (Intel Xeon)."]}}